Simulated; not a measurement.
{"formula": "PdZnAl3", "space_group": "Cmce", "property": "orbital make-up of the electronic states", "method": {"name": "r²SCAN, with Löwdin's projections of the states", "program": "our DFT code", "known_error": "In our tests on 61 crystals, our DFT code and VASP agreed within 0.05 eV on a centre and 1 point on a share nine times in ten, but another choice of orbitals often changes a share by 10 to 60% of itself, and typically moves a centre by 0.1 eV, or by 0.3 for an early metal's d and 0.7 for a metal's p."}, "notes": ["Our DFT code projects the states on free atoms' orbitals, made orthogonal by Löwdin's method, and our own script averages over energy, so counts and shares are approximate.", "A shell's centre is the mean energy of the middle 80% of its filled states, over all its element's atoms, and its marks are the means around their 10% and 90% points. Its count includes its share of the bonds, so a formally empty shell has one too.", "In our tests against measurement (in arXiv:1505.05245 and arXiv:2007.11150), r²SCAN put the d states of Zn and Cd 1.6 to 3.2 eV too high.", "Energies are from the Fermi level, and states are counted down to −12 eV, or −17 for Zn 3d and Al 3p. A shell may have gaps between its marks, so its centre is a mean and needn't be a level. Weight in a distant band can pull a mark far out, and the centre too.", "Densities of states are of both spins, and are converged to about 5%, except beside narrow peaks and in dips. Those at the Fermi level are averaged over about 0.1 eV, so beside a steep edge they take in its tail.", "The rest of the states lies in shells that aren't named, such as most elements' outer s, or in no orbital, as between the atoms. Most metals' empty p shells aren't projected on, so their neighbours' counts and shares take in part of that weight."], "structure": {"cell": {"a": 9.229, "b": 14.65, "c": 4.709}, "sites": [["Pd", "8e", 0.25, 0.1333, 0.25], ["Zn", "8f", 0, 0.0916, 0.551], ["Al", "8d", 0.1438, 0, 0], ["Al", "8e", 0.25, 0.3111, 0.25], ["Al", "8f", 0, 0.1939, 0.0778]], "relaxed_in": "r²SCAN", "starting_structure": "a calculated one from the Alexandria database"}, "values": {"filled_shells": {"Pd 4d": {"electrons_per_atom": 9.3, "centre_eV": -4.53, "lower_mark_eV": -5.9, "upper_mark_eV": -2.8}, "Zn 3d": {"electrons_per_atom": 10.0, "centre_eV": -7.52, "lower_mark_eV": -7.8, "upper_mark_eV": -7.0}, "Al 3p": {"electrons_per_atom": 2.3, "centre_eV": -3.99, "lower_mark_eV": -8.2, "upper_mark_eV": -0.7}}, "states_at_the_fermi_level_per_eV_per_atom": 0.26, "mean_states_per_eV_per_atom_in_ranges_from_the_fermi_level": {"−1.5 to 0 eV": 0.35, "−0.3 to 0 eV": 0.3, "0 to 0.3 eV": 0.24, "0 to 1.5 eV": 0.24}, "shares_at_the_fermi_level_percent": {"Al 3p": 58, "Pd 4d": 6, "Zn 3d": 1, "the rest": 36}, "states_at_the_fermi_level_per_eV_per_atom_of_its_element": {"Pd 4d": 0.073, "Zn 3d": 0.009, "Al 3p": 0.25}}, "ground_state": {"method": "r²SCAN", "program": "our DFT code", "energy_above_hull_meV_per_atom": 110, "magnetic_order": "none"}, "notes_on_the_results": {"notes": ["Within 1.5 eV of the Fermi level the density of states, per eV and atom and averaged over about 0.1 eV, is highest (0.42) at −0.45 eV. Within 1.5 eV of the Fermi level it is lowest (0.19) at +0.75 eV."]}, "run_times": {"this_property": ["Our DFT code, r²SCAN single point with density of states (20 atoms, 200 k-points, 1,134-point k-mesh for the density of states): 70 s on 16 vCPUs (Intel Xeon)."]}}